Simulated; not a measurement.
{"formula": "MnRhPt6", "space_group": "P4/mmm", "property": "magnetic moments under pressure", "method": {"name": "r²SCAN, from cells of slightly less and more volume with the shape and atoms relaxed, at 0 K", "program": "dft", "known_error": "In our tests of r²SCAN on three strongly magnetic metals, the net moment's fall with pressure was within 12% of the measured one in two of them, but three times too small in YFe₂, and in 29 crystals whose d ln m/d ln V was 1 or more, another meta-GGA found no magnetic order in half, and typically differed by a factor of two in the rest."}, "notes": ["The values leave out spin–orbit coupling.", "The remaining notes are on the crystal's structure and ground state.", "The magnetic orders were compared without spin–orbit coupling, which is strong on Rh, and can change which is lowest.", "r²SCAN can give a metal moments that are too large, or that the real one lacks, and can choose the wrong order."], "structure": {"cell": {"a": 5.532, "c": 3.919}, "sites": [["Mn", "1a", 0, 0, 0], ["Rh", "1c", 0.5, 0.5, 0], ["Pt", "2f", 0, 0.5, 0], ["Pt", "4k", 0.2495, 0.2495, 0.5]], "relaxed_in": "r²SCAN", "starting_structure": "a calculated one from the Alexandria database"}, "values": {"log_moment_slope_with_log_volume": 0.85, "hydrostatic_bulk_modulus_GPa": 242}, "ground_state": {"method": "r²SCAN", "program": "dft", "energy_above_hull_meV_per_atom": 28, "magnetic_order": "antiferromagnetic"}, "notes_on_the_results": {"notes": ["With 2% less and more volume (steps of 0.02 in ln V), and the shape and atoms relaxed, in the same magnetic order, the pressure changes by +5.10 and −4.58 GPa, which is a bulk modulus of 242 GPa. Each 1% of volume changes a by 0.33% and c by 0.35%.", "The integral of the spin density's size, which is 0.75 μB per atom, changes by −1.70% when squeezed and by +1.69% when stretched, so d ln m/d ln V is 0.85.", "The remaining notes are on the crystal's structure and ground state.", "The crystal lies 28 meV per atom above another structure of this formula, one built by analogy with a form of MnPt₆Cu, in space group Fm-3m."]}, "run_times": {"this_property": ["r²SCAN relaxation in a fixed cell, 7 runs (16 atoms, 392 k-points, spin-polarised): from 30 s (1 step) to 52 s (3 steps) on 16 vCPUs (Intel Xeon), summing to 4.8 min."]}}